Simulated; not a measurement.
{"formula": "Rb2SbB3O8", "space_group": "P2_1/c", "property": "point defect", "of": {"defect": "O vacancy", "site": ["O", "4e", 0.0479, 0.6526, 0.7068]}, "method": {"name": "DD-RSH-CAM supercell at one k-point, with the atoms held where r²SCAN left them after a search in PBEsol, and corrected for its size", "program": "Our DFT code for the hybrid's energies, with VASP 6.6.1 for the search and the defect's orbitals, our DFT code for the band gap and the permittivities, and pydefect 0.10.1 for the correction", "known_error": "Seven anion vacancies' levels were 0.2 eV from measured ones on average. Those checks against measurement, and any on this hybrid's levels in the notes, took its energies from VASP, and weren't repeated with our DFT code's, which are used here."}, "notes": ["The remaining notes are on the crystal's structure and ground state.", "The gap in r²SCAN is typically 20 to 30% too narrow, by our tests."], "caution": "Some of these results are doubtful; see the notes after them.", "values": {"host_band_gap_eV": 8.3, "stable_charges": null, "transition_levels": [{"charges": "+2/+1", "above_valence_band_eV": 4.17, "below_conduction_band_eV": 4.12}, {"charges": "+1/0", "above_valence_band_eV": 4.3, "below_conduction_band_eV": 4.0}, {"charges": "0/-2", "above_valence_band_eV": null, "below_conduction_band_eV": null}]}, "structure": {"cell": {"a": 5.97, "b": 11.368, "c": 11.376, "beta": 103.67}, "sites": [["Rb", "4e", 0.2103, 0.0995, 0.416], ["Rb", "4e", 0.2504, 0.0977, 0.0175], ["Sb", "4e", 0.3695, 0.6902, 0.7193], ["B", "4e", 0.0989, 0.1666, 0.7073], ["B", "4e", 0.2423, 0.7405, 0.4468], ["B", "4e", 0.3332, 0.5237, 0.2046], ["O", "4e", 0.0155, 0.736, 0.9015], ["O", "4e", 0.0479, 0.6526, 0.7068], ["O", "4e", 0.1507, 0.0499, 0.6631], ["O", "4e", 0.2907, 0.641, 0.1806], ["O", "4e", 0.3094, 0.2276, 0.7701], ["O", "4e", 0.3078, 0.6614, 0.5416], ["O", "4e", 0.4159, 0.7153, 0.8979], ["O", "4e", 0.4506, 0.5175, 0.7403]], "relaxed_in": "r²SCAN", "starting_structure": "a measured one from the Crystallography Open Database"}, "ground_state": {"method": "r²SCAN", "program": "our DFT code", "energy_above_hull_meV_per_atom": 0, "magnetic_order": "none"}, "notes_on_the_results": {"notes": ["Charges from +2 to −2 were calculated, in a supercell of 112 atoms whose images lie 11.5 Å apart. There, at one mean-value k-point, away from Γ, VASP relaxed eleven defect structures with PBEsol, and then, with r²SCAN, the best at each charge that the defect held. A relaxation stops, often at its first step in the second functional, once it is predicted to gain under 4 meV more in the first or 8 meV in the second, and that gain is counted. One that runs out of steps may have up to 50 meV left. The size correction (after Kumagai and Oba) uses a static permittivity of 6.2 to 7.1 by axis. Of three sites it is on the one that is lowest at a charge of +2, by 0.52 and 1.86 eV in PBEsol. Its other charges were started only there, and on another site its levels may differ. Of the eight sites that O has, only three were calculated.", "VASP then ran DD-RSH-CAM on five of the defect's structures and on the perfect cell, with the atoms held. Those are the states that were stable in r²SCAN or might become so, and the hybrid hasn't tested any other charge. The valence-band top is the perfect cell's highest level, moved by r²SCAN's step from its k-point to the true top, and the gap of 8.3 eV is DD-RSH-CAM's by our DFT code. These values leave out spin–orbit coupling, which hardly changes the ground state's gap. DD-RSH-CAM's share of exact exchange falls from 100% at short range to 37% at long range, which is the inverse of the crystal's electronic permittivity, and is half way between at 0.3 Å. Our DFT code then ran each of VASP's DD-RSH-CAM supercells again, with its own PAW files, starting from VASP's spins, and sought no other spin. The hybrid's energies and forces, the potentials for its size corrections and the perfect cell's levels are all our DFT code's. VASP's runs give only the shapes and heights of the defect's orbitals, which decide whether a state counts, and the atoms' shares of the spin.", "The study in r²SCAN has these doubts. At a charge of −2, but for the move of the conduction-band bottom to HSE06's, electrons are bound hardly more deeply than in the perfect crystal, if at all, and may lie on the host. So that charge isn't counted. Whether a charge more negative than 0 is stable isn't known, since that turns on an energy that this method can't give. The hybrid ran only on its structures, so a level beside a charge of −2 isn't settled here either.", "As the Fermi level rises through the gap, the defect's charge seems to go from +2 to +1, then 0, then −2. (+2/+1) lies 4.17 eV above the valence-band top and 4.12 eV below the conduction-band bottom. (+1/0) lies 4.30 eV above the valence-band top and 4.00 eV below the conduction-band bottom. (0/−2) isn't settled, and came out 6.44 eV above the valence-band top and 1.86 eV below the conduction-band bottom. It takes more than one electron at once (negative U), and there the charge −1 lies 0.74 eV higher.", "Counting from the valence-band top, the study from r²SCAN's energies, in HSE06's gap of 5.7 eV, has (+2/+1) at 2.18 eV; (+1/0) at 2.40 eV; (0/−2) at 4.44 eV. That puts (+2/+1) 3.49 eV, (+1/0) 3.27 eV and (0/−2) 1.23 eV below HSE06's conduction-band bottom. Not all of that study's levels are settled.", "At a charge of +2, its nearest B (at first 1.47 Å away) moves about 0.5 Å outwards. At a charge of +1, with one unpaired electron and 57% of the atoms' spin on one Sb and one O, its nearest B (at first 1.47 Å away) moves about 0.45 Å outwards. At a charge of 0, its nearest B (at first 1.47 Å away) moves about 0.5 Å outwards. At a charge of −2, its nearest B (at first 1.47 Å away) moves about 0.25 Å outwards.", "At a charge of −2, DD-RSH-CAM leaves a force of 1.2 eV/Å, net of any in the perfect cell, on an atom, so that state might gain up to some tenths of an eV by relaxing.", "The charge +1 is stable by only 0.06 eV, which is within this method's error, so it may not be stable at all. In our tests on nine oxides of Zn, Cd or main-group metals, DD-RSH-CAM's gap was always wider than the measured one, by 0.7 eV on average. So this gap may be too wide, and levels may lie nearer one edge or both than is given."]}, "run_times": {"this_property": ["Our DFT code, r²SCAN DFPT permittivity and Born charges with their ground state (56 atoms, 16 k-points, further k-points of its own for the field's response): 65 s on 16 vCPUs (Intel Xeon).", "Our DFT code, RPA@r²SCAN dielectric matrix at one q-point with its ground state (56 atoms, 2 k-points, 3,129 empty bands, 100 eV screening cutoff): 2.4 min on 16 vCPUs (AMD EPYC).", "Our DFT code, DD-RSH-CAM single point (56 atoms, 8 k-points): 4.7 min on 32 vCPUs (Intel Xeon).", "Our DFT code, DD-RSH-CAM's screened stand-in single point with band energies (56 atoms, 8 k-points, bands at 1 k-point): 5.6 min on 32 vCPUs (Intel Xeon).", "Our DFT code, r²SCAN single point (56 atoms, 16 k-points): 12 s on 16 vCPUs (Intel Xeon).", "Our DFT code, HSE06 single point with band energies (56 atoms, 8 k-points, bands at 1 k-point): 4.4 min on 32 vCPUs (Intel Xeon).", "Our DFT code, r²SCAN single point with band energies (56 atoms, 36 k-points, bands at 4 k-points): 16 s on 16 vCPUs (Intel Xeon).", "Our DFT code, r²SCAN DFPT Γ-point phonons, permittivity and Born charges with their ground state (56 atoms, 16 k-points, further k-points of its own for the field's response): 2.1 min on 16 vCPUs (AMD EPYC).", "pydefect, finite-size charge corrections, 22 runs: 1 to 3 s each on 4 vCPUs, summing to 48 s.", "Our DFT code, DD-RSH-CAM single point of a supercell, 6 runs (1 k-point): from 12 min (111 atoms) to 37 min (111 atoms, spin-polarised) on 4 vCPUs (Intel Xeon), summing to 2.2 h.", "Its runs, timed or not, include those on the perfect crystal, and the semilocal search for the defect's structures."]}}